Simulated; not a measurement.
{"formula": "Mg2CdO3", "space_group": "P-3m1", "property": "Bader charges", "method": {"name": "r²SCAN, with Bader's analysis of the density", "program": "our DFT code", "known_error": "In our tests on over 100 crystals, our DFT code's and VASP's mean charges of an element differed by 0.01 e in the median, and by about 0.3 e at most, in perchlorates, where our DFT code's match a calculation with all the electrons."}, "notes": ["Sites are numbered by element in the order of the structure's list, and are given only where an element's atoms differ by 0.05 e or more.", "A Bader charge is not an oxidation state: in a salt it's usually smaller, and in an alloy it also counts how the atoms share the space.", "Our own script averages the atoms' charges, and gives any maximum of the density on a bond between two like atoms of a non-metal or metalloid to those atoms.", "The remaining notes are on the crystal's structure and ground state.", "The gap in r²SCAN is typically 20 to 30% too narrow, by our tests."], "values": {"mean_charges_e": {"Mg": 1.75, "Cd": 1.22, "O": -1.57}, "charges_of_unlike_sites_e": {"O1": -1.74, "O2": -1.49}, "mean_basin_volumes_Å3": {"Mg": 4.6, "Cd": 13.0, "O": 13.7}}, "structure": {"cell": {"a": 3.08, "c": 7.702}, "sites": [["Mg", "2d", "1/3", "2/3", 0.344], ["Cd", "1a", 0, 0, 0], ["O", "1b", 0, 0, 0.5], ["O", "2d", "1/3", "2/3", 0.8055]], "relaxed_in": "r²SCAN", "starting_structure": "a calculated one from the Open Quantum Materials Database"}, "ground_state": {"method": "r²SCAN", "program": "our DFT code", "energy_above_hull_meV_per_atom": 53, "magnetic_order": "none"}, "run_times": {"this_property": ["Our DFT code, r²SCAN single point with Bader charges (6 atoms, 576 k-points): 4 s on 4 vCPUs (AMD EPYC)."]}}